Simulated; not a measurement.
{"formula": "Hf2Ni4GaAl", "space_group": "P-3m1", "property": "orbital make-up of the electronic states", "method": {"name": "r²SCAN, with Löwdin's projections of the states", "program": "our DFT code", "known_error": "In our tests on 61 crystals, our DFT code and VASP agreed within 0.05 eV on a centre and 1 point on a share nine times in ten, but another choice of orbitals often changes a share by 10 to 60% of itself, and typically moves a centre by 0.1 eV, or by 0.3 for an early metal's d and 0.7 for a metal's p."}, "notes": ["Our DFT code projects the states on free atoms' orbitals, made orthogonal by Löwdin's method, and our own script averages over energy, so counts and shares are approximate.", "A shell's centre is the mean energy of the middle 80% of its filled states, over all its element's atoms, and its marks are the means around their 10% and 90% points. Its count includes its share of the bonds, so a formally empty shell has one too.", "Energies are from the Fermi level, and states are counted down to −12 eV, or −17 for Hf 5d, Ga 4s, Ga 4p and Al 3p. A shell may have gaps between its marks, so its centre is a mean and needn't be a level. Weight in a distant band can pull a mark far out, and the centre too.", "Densities of states are of both spins, and are converged to about 5%, except beside narrow peaks and in dips. Those at the Fermi level are averaged over about 0.1 eV, so beside a steep edge they take in its tail.", "The rest of the states lies in shells that aren't named, such as most elements' outer s, or in no orbital, as between the atoms. Most metals' empty p shells aren't projected on, so their neighbours' counts and shares take in part of that weight.", "These states are calculated without spin–orbit coupling, which would split Hf 5d."], "structure": {"cell": {"a": 4.043, "c": 8.003}, "sites": [["Hf", "2d", "1/3", "2/3", 0.2497], ["Ni", "2d", "1/3", "2/3", 0.5842], ["Ni", "2d", "1/3", "2/3", 0.9145], ["Ga", "1a", 0, 0, 0], ["Al", "1b", 0, 0, 0.5]], "relaxed_in": "r²SCAN", "starting_structure": "a calculated one from the Open Quantum Materials Database"}, "values": {"filled_shells": {"Hf 5d": {"electrons_per_atom": 3.0, "centre_eV": -2.55, "lower_mark_eV": -5.6, "upper_mark_eV": -0.4}, "Ni 3d": {"electrons_per_atom": 8.8, "centre_eV": -2.13, "lower_mark_eV": -3.5, "upper_mark_eV": -1.0}, "Ga 4s": {"electrons_per_atom": 1.2, "centre_eV": -7.28, "lower_mark_eV": -9.1, "upper_mark_eV": -3.0}, "Ga 4p": {"electrons_per_atom": 2.6, "centre_eV": -3.24, "lower_mark_eV": -6.0, "upper_mark_eV": -0.4}, "Al 3p": {"electrons_per_atom": 2.5, "centre_eV": -3.09, "lower_mark_eV": -6.0, "upper_mark_eV": -0.3}}, "states_at_the_fermi_level_per_eV_per_atom": 0.58, "mean_states_per_eV_per_atom_in_ranges_from_the_fermi_level": {"−1.5 to 0 eV": 1.07, "−0.3 to 0 eV": 0.74, "0 to 0.3 eV": 0.38, "0 to 1.5 eV": 0.42}, "shares_at_the_fermi_level_percent": {"Ni 3d": 31, "Hf 5d": 31, "Al 3p": 13, "Ga 4p": 12, "the rest": 13}, "states_at_the_fermi_level_per_eV_per_atom_of_its_element": {"Hf 5d": 0.71, "Ni 3d": 0.36, "Ga 4s": 0.022, "Ga 4p": 0.55, "Al 3p": 0.59}}, "ground_state": {"method": "r²SCAN", "program": "our DFT code", "energy_above_hull_meV_per_atom": 0, "magnetic_order": "none"}, "notes_on_the_results": {"notes": ["Within 1.5 eV of the Fermi level the density of states, per eV and atom and averaged over about 0.1 eV, is highest (2.29) at the lower end of that range. Within 1.5 eV of the Fermi level it is lowest (0.22) at +0.35 eV."]}, "run_times": {"this_property": ["Our DFT code, r²SCAN single point with density of states (8 atoms, 500 k-points, 2,888-point k-mesh for the density of states): 18 s on 16 vCPUs (AMD EPYC)."]}}